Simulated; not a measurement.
{"material": "amorphous Ti₃₄La₈Te₅₈ oxide", "family": "optical oxide films and glasses", "design": {"base": "Te", "second": "Ti", "second_percent": 34, "third": "La", "third_percent": 8, "fourth": null, "fourth_percent": 0}, "nominal_atomic_percent": {"La": 2.7, "O": 66.22, "Te": 19.59, "Ti": 11.49}, "method": "One cell of this glass, which learned potentials quenched from the melt and DFT then relaxed. One cell's values scatter about the glass's. Springs kept the hot anions from pairing. So fast a quench leaves more disorder than a real glass has, and the composition may really crystallise or unmix. VASP then calculated the cells in r²SCAN+rVV10 at one k-point, without spin. A cell counts as relaxed if no force is over 0.15 eV/Å. A learned potential proposes how the ions follow a strain or a field, and directions in which it slides are pinned. That can leave one cell's modulus a fifth too high. The moduli are Voigt's averages, an upper bound. Neighbours are counted within 1.32 times the cation's usual distance to its three nearest anions, and their means are over the cations. The mean bond length averages each kind of bond's median. The formation energy is from the elements' crystals and molecules, whose runs had their own cutoff and k-meshes, with no correction. The electrons' responses are plain r²SCAN's. The spectrum is of independent electrons on a finer mesh, with the empty bands raised by HSE06's shift. Tauc's line is fitted where α is 30,000 to 200,000 per cm, and no gap is given where it ends well below the cells' lowest transitions. The index is at 633 nm, from ε∞ in a finite field, with that spectrum's dispersion.", "check_against_measurements": {"summary": "Against measurements on dense films and bulk glasses of oxides and oxynitrides, this method's mean error, and its root-mean-square error in a change, were: density 1% low and 5% (45 cases); Young's modulus 18% low and 21% (29 cases); index 1% high and 3% (34 cases); dielectric constant κ 3% low and 37% (76 cases); Tauc gap 13% low and 23% (31 cases, and 1 with no value). Over amorphous materials of all sorts, they were 1% high and 2% for 50 bond lengths, and 1% high and 13% for 53 coordination numbers. No formation energy or thermal conductivity was compared.", "properties": {"density": {"bar": "met", "least_change_taken_as_resolved": "12%"}, "Young's modulus": {"bar": "missed, with an error in a change of 21% (23% among films), against a bar of 11% and 64% for predicting no change", "least_change_taken_as_resolved": "26%"}, "refractive index": {"bar": "missed, with an error in a change of 4.1% among films, against a bar of 3.5% and 19% for predicting no change", "least_change_taken_as_resolved": "7%"}, "dielectric constant κ": {"bar": "missed, with an error in a change of 37% (45% among films), against a bar of 15% and 90% for predicting no change", "least_change_taken_as_resolved": "57%"}, "Tauc gap": {"bar": "missed, with an error in a change of 23%, against a bar of 9% and 39% for predicting no change", "least_change_taken_as_resolved": "26%"}, "mean bond length": {"bar": "missed, with an error in a change of 2.7% among films, against a bar of 2% and 22% for predicting no change", "least_change_taken_as_resolved": "4%"}, "mean coordination number": {"bar": "missed, with an error in a change of 13% (15% among films), against a bar of 10% and 69% for predicting no change", "least_change_taken_as_resolved": "17%"}}}, "atoms_in_the_cell": {"La": 2, "O": 67, "Te": 20, "Ti": 12}, "density_g_per_cm3": 5.237, "youngs_modulus_gpa": 62.645, "mean_coordination": 4.971, "mean_bond_length_angstrom": 2.002, "formation_energy_ev_per_atom": -2.025, "static_dielectric_constant": 31.916, "refractive_index": 2.28, "tauc_gap_ev": 3.453, "bulk_modulus_gpa": 53.999, "shear_modulus_gpa": 23.972, "electronic_dielectric_constant": 4.887, "hse06_gap_between_levels_at_gamma_ev": 3.717, "failures": [], "structure_from_the_learned_potential": {"cubic_cell_side_angstrom": 11.157, "positions_angstrom": {"La": [[1.495, 6.114, 10.546], [7.869, 9.504, 4.942]], "O": [[10.98, 4.622, 6.362], [10.584, 10.402, 9.751], [9.784, 2.557, 5.75], [0.956, 3.884, 10.951], [3.053, 1.644, 10.12], [9.594, 2.797, 8.426], [6.308, 9.308, 1.333], [1.99, 10.776, 8.007], [5.674, 5.678, 4.958], [3.63, 8.112, 1.671], [5.594, 6.263, 2.116], [9.527, 0.107, 4.83], [3.822, 5.703, 0.102], [0.65, 10.058, 5.858], [5.649, 9.617, 6.098], [4.582, 10.821, 3.48], [6.657, 0.947, 1.166], [7.202, 4.203, 8.239], [0.481, 1.463, 4.166], [3.814, 10.676, 0.96], [8.89, 5.81, 7.517], [5.788, 3.228, 4.019], [6.696, 4.899, 11.026], [9.208, 9.016, 0.727], [7.204, 10.436, 10.166], [10.181, 8.245, 4.622], [5.559, 8.279, 3.843], [10.869, 4.15, 3.487], [7.949, 10.17, 7.608], [10.263, 6.606, 1.959], [7.546, 1.677, 7.252], [10.955, 10.419, 2.598], [1.489, 8.706, 9.335], [4.308, 10.037, 9.515], [1.155, 1.904, 6.511], [9.459, 0.269, 0.654], [7.816, 4.153, 5.792], [5.51, 2.919, 6.417], [1.894, 3.942, 8.243], [7.594, 7.171, 5.5], [8.094, 7.827, 9.358], [1.348, 7.619, 6.372], [10.26, 8.475, 7.773], [0.869, 0.921, 0.652], [7.704, 5.027, 2.96], [4.102, 2.118, 1.408], [7.313, 2.366, 9.991], [1.835, 6.003, 1.74], [3.295, 6.658, 8.879], [3.608, 4.685, 3.044], [6.502, 0.633, 5.035], [10.24, 0.229, 7.423], [5.812, 6.455, 7.653], [8.199, 10.636, 2.812], [10.148, 6.775, 10.521], [3.113, 7.026, 4.158], [1.68, 3.112, 2.261], [8.163, 7.595, 2.989], [0.599, 6.429, 4.062], [8.66, 3.372, 0.994], [3.262, 9.448, 5.264], [0.699, 1.647, 9.116], [7.977, 2.393, 3.507], [1.847, 4.189, 4.891], [3.486, 2.162, 4.226], [0.329, 6.102, 8.438], [4.643, 4.217, 8.99]], "Te": [[3.095, 9.196, 8.386], [10.991, 10.219, 0.602], [4.363, 7.83, 5.329], [8.18, 4.038, 10.321], [8.816, 7.192, 0.814], [9.69, 0.715, 2.985], [9.79, 6.466, 3.886], [2.282, 2.03, 8.122], [4.172, 4.013, 4.754], [5.914, 2.779, 8.32], [4.655, 11.087, 5.356], [4.536, 0.919, 11.044], [1.099, 8.391, 4.668], [7.055, 3.413, 2.142], [1.443, 5.496, 7.012], [4.979, 6.022, 9.561], [2.658, 1.556, 2.592], [0.017, 2.323, 10.774], [6.857, 9.184, 8.815], [8.779, 0.903, 8.515]], "Ti": [[4.729, 9.469, 2.114], [9.267, 3.87, 6.972], [3.765, 6.295, 1.843], [9.71, 7.031, 8.63], [0.212, 3.193, 4.933], [1.49, 4.818, 3.081], [7.045, 2.404, 5.191], [7.04, 5.804, 6.532], [7.573, 10.67, 0.954], [0.206, 9.868, 8.258], [6.636, 6.512, 3.505], [11.143, 0.535, 5.771]]}}, "structure_relaxed_by_dft": {"cubic_cell_side_angstrom": 11.238, "positions_angstrom": {"La": [[1.528, 6.076, 10.659], [7.895, 9.543, 4.945]], "O": [[11.06, 4.671, 6.431], [10.64, 10.45, 9.889], [9.865, 2.597, 5.826], [0.967, 3.854, 11.025], [3.029, 1.676, 10.212], [9.674, 2.804, 8.491], [6.379, 9.399, 1.357], [1.942, 10.828, 7.976], [5.735, 5.684, 5.0], [3.725, 8.185, 1.677], [5.616, 6.251, 2.191], [9.56, 0.129, 4.886], [3.85, 5.797, 0.129], [0.637, 10.141, 5.746], [5.693, 9.691, 6.118], [4.729, 10.903, 3.482], [6.837, 1.004, 1.198], [7.283, 4.225, 8.255], [0.426, 1.501, 4.225], [3.832, 10.75, 0.935], [8.983, 5.843, 7.608], [5.809, 3.243, 4.043], [6.785, 5.051, 11.052], [9.313, 9.067, 0.788], [7.302, 10.485, 10.257], [10.245, 8.268, 4.646], [5.649, 8.31, 3.885], [10.954, 4.18, 3.533], [8.0, 10.259, 7.659], [10.312, 6.644, 1.982], [7.666, 1.732, 7.277], [11.016, 10.541, 2.652], [1.536, 8.816, 9.423], [4.263, 10.284, 9.52], [1.14, 1.914, 6.565], [9.55, 0.27, 0.696], [7.909, 4.193, 5.82], [5.605, 2.999, 6.466], [1.865, 3.95, 8.289], [7.651, 7.203, 5.594], [8.178, 7.911, 9.371], [1.372, 7.672, 6.335], [10.387, 8.533, 7.866], [0.87, 0.905, 0.637], [7.761, 5.03, 2.977], [4.092, 2.105, 1.413], [7.282, 2.457, 10.056], [1.871, 6.014, 1.77], [3.254, 6.566, 8.93], [3.622, 4.664, 3.066], [6.525, 0.675, 5.11], [10.336, 0.208, 7.486], [5.819, 6.445, 7.714], [8.28, 10.701, 2.847], [10.196, 6.806, 10.618], [3.228, 7.016, 4.058], [1.663, 3.116, 2.285], [8.23, 7.604, 3.058], [0.587, 6.472, 4.054], [8.686, 3.427, 0.991], [3.329, 9.499, 5.184], [0.704, 1.642, 9.187], [8.002, 2.417, 3.541], [1.844, 4.217, 4.928], [3.492, 2.181, 4.242], [0.346, 6.154, 8.528], [4.743, 4.22, 9.116]], "Te": [[3.095, 9.343, 8.431], [11.06, 10.307, 0.672], [4.368, 7.864, 5.287], [8.213, 4.09, 10.4], [8.896, 7.254, 0.828], [9.729, 0.723, 3.047], [9.863, 6.475, 3.901], [2.249, 2.057, 8.157], [4.204, 4.025, 4.767], [5.981, 2.82, 8.385], [4.705, 11.13, 5.357], [4.489, 0.93, 11.094], [1.026, 8.459, 4.669], [7.104, 3.418, 2.164], [1.432, 5.534, 7.098], [4.966, 6.068, 9.617], [2.669, 1.587, 2.613], [0.022, 2.303, 10.854], [6.949, 9.28, 8.884], [8.879, 0.942, 8.521]], "Ti": [[4.789, 9.577, 2.097], [9.307, 3.914, 7.046], [3.787, 6.374, 1.915], [9.795, 7.072, 8.71], [0.196, 3.239, 5.003], [1.506, 4.834, 3.133], [7.075, 2.436, 5.249], [7.055, 5.822, 6.576], [7.655, 10.77, 0.96], [0.182, 9.934, 8.412], [6.693, 6.512, 3.549], [11.21, 0.541, 5.794]]}}, "run_times": ["melt and quench on the learned potential PET-MAD-S 1.6 (with VASP's single points, to correct its pressure), 6 runs (100 to 103 atoms): 4,311 to 7,974 s each on 4 vCPUs (AMD EPYC, Intel Xeon).", "r²SCAN+rVV10 relaxation in VASP, 6 runs (100 to 103 atoms): 629 to 5,669 s each on 16 vCPUs (AMD EPYC, Intel Xeon).", "r²SCAN response to a field in VASP, 4 runs (100 to 101 atoms): 2,897 to 5,255 s each on 16 vCPUs (AMD EPYC).", "r²SCAN+rVV10 force constants in VASP, 4 runs (100 to 101 atoms): 569 to 1,123 s each on 16 vCPUs (AMD EPYC).", "r²SCAN+rVV10 elastic constants in VASP, 6 runs (100 to 103 atoms): 907 to 2,845 s each on 16 vCPUs (AMD EPYC).", "HSE06 levels in VASP, 4 runs (100 to 101 atoms): 261 to 485 s each on 16 vCPUs (AMD EPYC).", "r²SCAN optical spectrum in VASP, 4 runs (100 to 101 atoms): 922 to 1,351 s each on 16 vCPUs (AMD EPYC)."]}